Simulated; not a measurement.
{"formula": "NaAm3Ti2Sb2O14", "space_group": "C2/m", "property": "relaxed structure and formation energy", "method": {"name": "r²SCAN", "program": "dft", "known_error": "On compounds of Pa to Cm in our tests, with or without rVV10, it missed over 50 measured formation enthalpies by 0.07 to 0.08 eV per atom and 147 volumes by 2.2% on average."}, "notes": ["DFT took every step of the relaxation. No distortion of lower symmetry was looked for, except any that an order of spins or orbitals brings, so the crystal may be unstable against one.", "The values with spin–orbit coupling rest on a further run, with no atom moved and the spins started along c. All the others leave it out. With Pa to Cm we haven't tested the coupling's effect on the formation energy against measurement, and it can differ much between functionals and between programs.", "The hull is built from a list of measured and predicted phases of these elements, in the same method. Most of those were relaxed by a learned potential and then loosely by DFT, which in a few left the potential's cell as it was.", "In our tests the cohesive energies of 22 transition metals missed by 0.4 eV per atom on average, and a compound carries its elements' errors in proportion.", "In our tests the cohesive energies of Th to Cm missed by up to 1 eV per atom.", "The density takes Am's mass number as 243.", "A label such as Am1 counts that element's sites, in the structure's order.", "Nearly all the compounds of Am from which the hull is built are copies of like elements' compounds, so a missing competing phase is likelier than usual.", "A partly filled 5f shell has several states in r²SCAN, and a calculation can end in one that is up to 0.1 eV per atom above the lowest, with another gap and another ranking of the magnetic orders. In our tests against measurement, r²SCAN bound trivalent americium too weakly, by about 0.8 eV for each Am atom, and tetravalent by 0.4. So it can make americium divalent where it really isn't.", "The moments on americium are the spins alone, without the orbital moment. In trivalent americium, the usual kind, the orbital moment cancels the spin, so americium may really have no moment.", "Americium has no stable isotope, so this crystal is radioactive.", "With spin–orbit coupling a gap in r²SCAN is usually too narrow, so it needn't be nearer the real one than the gap without.", "r²SCAN can choose the wrong magnetic order, or give one to a crystal that really has none."], "caution": "Some of these results are doubtful; see the notes after them.", "values": {"formation_energy_eV_per_atom": -2.765, "energy_above_hull_meV_per_atom": 0, "cohesive_energy_eV_per_atom": 5.59, "band_gap_eV": 0.48, "gap_is_direct": false, "least_direct_gap_eV": 0.58, "density_g_per_cm3": 7.91, "volume_Å3_per_atom": 12.56, "magnetic_order": "ferromagnetic", "kind_of_order_is_decided_in_this_method": false, "net_moment_μB_per_formula_unit": 18.0, "formation_energy_with_spin_orbit_eV_per_atom": -2.778, "band_gap_with_spin_orbit_eV": 0.34, "dimensions_of_bonding": 3, "is_polar": false, "nearest_neighbours_Å": {"Ti–O": 1.95, "Sb–O": 1.97, "Am–O": 2.22, "Na–O": 2.28}, "neighbours": {"Na": "8 O (2 at 2.28, 2 at 2.57 and 4 at 2.66 Å, the nearest two 180° apart)", "Am1 and Am2": "8 O (2 at 2.22 to 2.23 and 6 at 2.54 to 2.61 Å, the nearest two 180° apart)", "Ti1 and Ti2": "6 O at 1.95 to 1.98 Å [TiO₆ octahedron, angles 84 to 96°]", "Sb": "6 O (2 at 1.97, 2 at 1.98 and 2 at 2.00 Å) [SbO₆ octahedron, angles 85 to 95°]", "O1": "3 Am (1 at 2.22 and 2 at 2.23 Å) and 1 Na at 2.28 Å", "O2": "2 Sb at 2.00 Å (134° apart), 1 Am at 2.54 Å and 1 Na at 2.57 Å", "O3": "2 Ti at 1.95 and 1.97 Å (136° apart) and 2 Am at 2.61 Å", "O4": "1 Ti at 1.98 Å, 1 Sb at 1.98 Å (Ti–O–Sb 134°) and 2 Am at 2.57 and 2.58 Å", "O5": "1 Sb at 1.97 Å, 1 Ti at 1.97 Å (Sb–O–Ti 137°), 1 Am at 2.56 Å and 1 Na at 2.66 Å"}, "shortest_distances_of_other_pairs_Å": {"Na–Am": 3.63, "Am–Sb": 3.63, "Ti–Ti": 3.63, "Am–Ti": 3.64, "Ti–Sb": 3.64, "Na–Sb": 3.66, "Am–Am": 3.66, "Na–Ti": 3.68, "Sb–Sb": 3.68}, "lowest_mixture_of_other_formulas": [{"formula": "Am2Ti2O7", "space_group": "Fd-3m", "share_of_atoms": 0.5, "formation_energy_eV_per_atom": -3.368, "structure_is_by_analogy": true}, {"formula": "AmSbO4", "space_group": "P2_1/c", "share_of_atoms": 0.273, "formation_energy_eV_per_atom": -2.351, "structure_is_by_analogy": true}, {"formula": "NaSbO3", "space_group": "R-3", "share_of_atoms": 0.227, "formation_energy_eV_per_atom": -1.789, "structure_is_from": "the Materials Project"}], "energy_above_that_mixture_meV_per_atom": -34}, "structure": {"cell": {"a": 12.581, "b": 7.368, "c": 7.26, "beta": 124.8}, "sites": [["Na", "2a", 0, 0, 0], ["Am", "2c", 0, 0, 0.5], ["Am", "4e", 0.25, 0.25, 0], ["Ti", "2b", 0, 0.5, 0], ["Ti", "2d", 0, 0.5, 0.5], ["Sb", "4f", 0.25, 0.25, 0.5], ["O", "4i", 0.1288, 0, 0.872], ["O", "4i", 0.1745, 0, 0.4257], ["O", "4i", 0.4292, 0, 0.1817], ["O", "8j", 0.124, 0.3004, 0.575], ["O", "8j", 0.1282, 0.3086, 0.1803]], "relaxed_in": "r²SCAN", "before_relaxation": {"source": "a guess, made by putting other elements into another crystal's structure, with its cell estimated from like compounds, by learned potentials and a fit to DFT's volumes", "space_group": "C2/m", "cell": {"a": 12.525, "b": 7.382, "c": 7.24, "beta": 124.51}, "sites": [["Na", "2a", 0, 0, 0], ["Am", "2c", 0, 0, 0.5], ["Am", "4e", 0.25, 0.25, 0], ["Ti", "2b", 0, 0.5, 0], ["Ti", "2d", 0, 0.5, 0.5], ["Sb", "4f", 0.25, 0.25, 0.5], ["O", "4i", 0.13, 0, 0.873], ["O", "4i", 0.1726, 0, 0.4291], ["O", "4i", 0.4294, 0, 0.1822], ["O", "8j", 0.1234, 0.2996, 0.5765], ["O", "8j", 0.1293, 0.3091, 0.1787]]}}, "notes_on_the_results": {"notes": ["Another state ties with parallel spins, which are shown by convention.", "Through its 8 O, Na shares edges with 6 Am, 2 Ti and 4 Sb. Through its 8 O, Am1 shares edges with 2 Na, 4 Am, 2 Ti and 4 Sb. Through its 8 O, Am2 shares edges with 2 Na, 4 Am, 4 Ti and 2 Sb. Through its 6 O, Ti1 shares edges with 2 Na and 4 Am, and corners with 2 Ti (Ti–O–Ti 136°) and 4 Sb. Through its 6 O, Ti2 shares edges with 6 Am, and corners with 2 Ti (Ti–O–Ti 136°) and 4 Sb. Through its 6 O, Sb shares edges with 2 Na and 4 Am, and corners with 4 Ti and 2 Sb (Sb–O–Sb 134°).", "The formation energy is relative to bcc Na, distorted double hcp Am (antiferromagnetic in r²SCAN, unlike the real metal), ω-Ti (lower in r²SCAN than its usual form), rhombohedral Sb and O₂ molecules.", "Another structure of this formula, one built by analogy with a form of NaSm₃Ti₂Sb₂O₁₄, in space group P2/c, lies 2 meV per atom below the crystal, which counts as a tie, and has nearly the same volume.", "The relaxed crystal is itself among the listed phases, one built by analogy with a form of NaSm₃Ti₂Sb₂O₁₄.", "The magnetic order is undecided, since the lowest states are too close to rank with confidence.", "The gap depends on the order: in r²SCAN and on the same k-points, another state, with opposed spins and no net moment, has a gap that is 0.13 eV wider.", "The band gap is indirect, from the zone-boundary point k = (1, 0, −0.5) to the zone-boundary point k = (0, 0, 0.5). Both edges of the gap belong to the majority spin. The least direct gap within one spin lies at the zone-boundary point k = (0, 0, 0.5). r²SCAN puts the filled 5f levels of americium too high and the empty ones too low, so the real gap may be much wider than r²SCAN's, as it was by 1.5 to 2 eV in our tests of three dioxides. Here k is in the reciprocal axes of the conventional cell.", "Spin–orbit coupling changes the gap by at most a third, and on average narrows the direct gaps by under a third of the least one, so the bands are taken not to be inverted by it."]}, "run_times": {"relaxation_and_ground_state": ["r²SCAN single point (22 atoms, 36 k-points, spin-polarised): 2.3 min on 4 vCPUs (Intel Xeon).", "r²SCAN single point, 15 runs (spin-polarised): from 24 s (44 atoms, 32 k-points, light settings) to 2.1 min (22 atoms, 192 k-points) on 16 vCPUs, summing to 16 min.", "r²SCAN relaxation (22 atoms, 4×4×4 k-mesh, spin-polarised, 7 steps): 2.7 min on 16 vCPUs (Intel Xeon).", "r²SCAN single point with band energies, 4 runs (22 atoms, spin-polarised): from 35 s (48 k-points, bands at 17 k-points) to 2.4 min (144 k-points, bands at 143 k-points) on 16 vCPUs (Intel Xeon), summing to 6.5 min.", "r²SCAN+SOC single point with band energies, 2 runs (22 atoms, 48 k-points): 4.8 min (bands at 17 k-points) and 7.9 min (with a search for the band edges over many further k-points) on 16 vCPUs (Intel Xeon).", "Together these used 10 vCPU-hours."]}}